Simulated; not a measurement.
{"formula": "USnS4", "space_group": "C2/m", "property": "electric field gradients and quadrupole couplings", "method": {"name": "r²SCAN+rVV10", "program": "dft", "known_error": "In our tests on 74 crystals, 83 quadrupole couplings of various elements lay typically 10% from the measured ones, and within 25% four times in five, though small ones can be far off."}, "notes": ["The gradients are for atoms at rest. Vzz is the tensor's principal value of largest size. A coupling is the size of eQVzz/h, for the isotope's tabulated quadrupole moment Q (Stone, IAEA, INDC(NDS)-0833, 2021). A site's number counts its element's sites in the structure's order.", "Spin–orbit coupling is left out, which can move the gradients at and beside U and Sn. In our tests it moved some heavy elements' by next to nothing, and Bi's in Bi₂Se₃ by over half.", "The remaining notes are on the crystal's structure and ground state.", "With spin–orbit coupling a gap in r²SCAN+rVV10 is usually too narrow, so it needn't be nearer the real one than the gap without."], "caution": "Some of these results are doubtful; see the notes after them.", "values": {"sites": {"U": {"Vzz_1e21_V_per_m2": null}, "Sn": {"Vzz_1e21_V_per_m2": -1.62, "asymmetry": 0.95}, "S1": {"Vzz_1e21_V_per_m2": -5.06, "asymmetry": 0.04, "Vzz_axis": "at 17° to its shortest bond (to U)", "isotope": "33S", "quadrupole_coupling_size_MHz": 8.5, "highest_NQR_line_MHz": 4.25}, "S2": {"Vzz_1e21_V_per_m2": 3.17, "asymmetry": 0.09, "Vzz_axis": "at 73° to its shortest bond (to U)", "isotope": "33S", "quadrupole_coupling_size_MHz": 5.32, "highest_NQR_line_MHz": 2.66}}}, "structure": {"cell": {"a": 13.226, "b": 3.996, "c": 6.954, "beta": 121.94}, "sites": [["U", "2a", 0, 0, 0], ["Sn", "2d", 0, 0.5, 0.5], ["S", "4i", 0.1209, 0, 0.8243], ["S", "4i", 0.3781, 0, 0.7325]], "relaxed_in": "r²SCAN+rVV10", "starting_structure": "a calculated one from the Alexandria database"}, "ground_state": {"method": "r²SCAN+rVV10", "program": "dft", "energy_above_hull_meV_per_atom": 216, "magnetic_order": "none"}, "notes_on_the_results": {"notes": ["In 10²¹ V/m², Vzz comes out as +37.1 (asymmetry 0.05) at U. That isn't given as a value, since the f shell may be partly filled, and this calculation can't be relied on for which of its orbitals are filled.", "By Löwdin's projections, S1's p orbital along the axis of Vzz holds 1.49 electrons, and the two across it 1.44 each on average; S2's p orbital along the axis of Vzz holds 1.43 electrons, and the two across it 1.48 each on average. These counts move charge from anions to cations, so they compare only between sites with like neighbours, and to about 0.03 electron. In our tests an imbalance of under 0.2 electron followed the gradient poorly.", "Where the asymmetry is near 1, Vzz's sign and axis say little.", "The remaining notes are on the crystal's structure and ground state.", "In r²SCAN+rVV10, a gap as narrow as this crystal's is often half the real one, or less.", "Spin–orbit coupling takes the ground state's density of states at the Fermi level from 0.00 to 0.36 per eV per atom."]}, "run_times": {"this_property": ["r²SCAN+rVV10 single point with electric field gradients (6 atoms, 288 k-points): 52 s on 4 vCPUs (Intel Xeon).", "r²SCAN+rVV10 single point (6 atoms, 288 k-points): 61 s on 4 vCPUs (Intel Xeon).", "Together these used 7.5 vCPU-minutes."]}}